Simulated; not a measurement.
{"series": "N(CH3)2* → CH3NCH2* + H* on C54-TiSi₂(111)", "what_changes": "the layer that covers the face", "about": "These values are gathered from the members' own records, and the series may have further members that aren't given here. A pair of members is compared in the methods that have both. The methods disagree on it if two put it in opposite orders, each by more than any stated margin, and it's otherwise too close to tell if one is within that margin. Signs are counted likewise. A percentage is null where the mean size is within the margin. Agreement between methods doesn't show that they're right.", "quantities": [{"quantity": "the top above the reactants, in eV", "methods_and_checks": ["Plane-wave PAW DFT. rev-vdW-DF2 made the structures and vibrations, from starts that learned potentials proposed, and r²SCAN+rVV10, optB88-vdW and RPBE are single points on those structures. optB88-vdW is close kin to rev-vdW-DF2, so their agreement shows little. RPBE has no dispersion, so it binds large fragments too weakly, to the slab and to each other. A star marks what is adsorbed. Energies are electronic, with no zero-point energy unless they say so. PET-MAD ran with D3 dispersion. A covered cell keeps its whole layer, and no barrier to getting through that is counted. Against 15 barriers of small molecules on Ru, Rh, Ir and NiAl, derived from measurements (three are those of functionals that match molecular beams, one of them RPBE), the mean absolute error was 0.41 eV (46% of the mean size) in rev-vdW-DF2, 0.50 (55%) in r²SCAN+rVV10, 0.35 (39%) in optB88-vdW and 0.16 (18%) in RPBE. On average rev-vdW-DF2 put the 7 from the gas 0.56 eV (77%) too low, the 5 splittings on the surface 0.29 eV (31%) too low and the 3 recombinations 0.28 eV (22%) too high. In rev-vdW-DF2, 29 differences between them of over 0.2 eV (0.87 on average) were 58% off, and 86% had the right sign. So rev-vdW-DF2 missed our pass mark (0.2 eV and 25%, with differences under 50% off and 85% right in sign). RPBE met it. Trends between faces are barely tested. No measured case had a halogen, a precursor or a large ligand, or was on Mo or a silicide. That check is of clean faces. Among spectators only two values were checked, water's binding among O on Ru and CO's barrier to burning among O on Rh (with 0.44 of a layer, against the measured 0.5), and the mean absolute error was 0.18 eV (20% of the mean size) in rev-vdW-DF2, 0.33 (37%) in r²SCAN+rVV10, 0.18 (21%) in optB88-vdW and 0.27 (30%) in RPBE. These are too few for a pass."], "members": [{"member": "none", "rev-vdW-DF2": 1.2, "r²SCAN+rVV10": 1.29, "optB88-vdW": 1.29, "RPBE": 1.38}, {"member": "Si*, 12 in the cell, or 8.8 a nm²", "rev-vdW-DF2": 1.4, "r²SCAN+rVV10": 1.47, "optB88-vdW": 1.42, "RPBE": 1.58}], "agreement": {"margin": 0.05, "all methods but RPBE": {"on_each_member's_sign": {"agree": 2, "disagree": 0}, "on_each_pair's_order": {"agree": 1, "disagree": 0}}, "all methods": {"on_each_member's_sign": {"agree": 2, "disagree": 0}, "on_each_pair's_order": {"agree": 1, "disagree": 0}}, "r²SCAN+rVV10 against rev-vdW-DF2": {"on_each_member's_sign": {"agree": 2, "disagree": 0}, "on_each_pair's_order": {"agree": 1, "disagree": 0}, "mean_difference": 0.08, "mean_absolute_difference_as_percent_of_the_mean_size": 6.2, "mean_absolute_difference_in_changes_between_members_as_percent_of_their_mean_size": 10.0}, "optB88-vdW against rev-vdW-DF2": {"on_each_member's_sign": {"agree": 2, "disagree": 0}, "on_each_pair's_order": {"agree": 1, "disagree": 0}, "mean_difference": 0.055, "mean_absolute_difference_as_percent_of_the_mean_size": 4.2, "mean_absolute_difference_in_changes_between_members_as_percent_of_their_mean_size": 35.0}, "RPBE against rev-vdW-DF2": {"on_each_member's_sign": {"agree": 2, "disagree": 0}, "on_each_pair's_order": {"agree": 1, "disagree": 0}, "mean_difference": 0.18, "mean_absolute_difference_as_percent_of_the_mean_size": 13.8, "mean_absolute_difference_in_changes_between_members_as_percent_of_their_mean_size": 0.0}}}]}